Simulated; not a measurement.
{"formula": "Ag3CoCl2F6", "space_group": "P-1", "property": "band gap", "method": {"name": "HSE06, without phonons or spin–orbit coupling", "program": "dft", "known_error": "In our tests on 44 magnetic insulators of 3d metals, HSE06 missed the measured gap, mostly an edge of absorption, by 0.7 eV on average, and was usually too wide."}, "notes": ["Whether the gap is direct is judged in the zone of the magnetic cell, which is twice as large as the crystal's primitive cell and folds its bands.", "HSE06 can hold up moments and open a false gap in a compound that is really a metal, as many with one d electron or a mixed valence are.", "The remaining notes are on the crystal's structure and ground state.", "r²SCAN+U can choose the wrong magnetic order, or give one to a crystal that really has none."], "structure": {"cell": {"a": 4.909, "b": 6.321, "c": 6.786, "alpha": 64.66, "beta": 85.49, "gamma": 86.15}, "sites": [["Ag", "1a", 0, 0, 0], ["Ag", "1c", 0, 0.5, 0], ["Ag", "1f", 0.5, 0, 0.5], ["Co", "1g", 0, 0.5, 0.5], ["Cl", "2i", 0.3496, 0.1845, 0.1262], ["F", "2i", 0.1851, 0.6273, 0.6772], ["F", "2i", 0.2198, 0.1987, 0.6141], ["F", "2i", 0.2322, 0.6373, 0.2638]], "relaxed_in": "r²SCAN+U (U = 2.3 eV on Co)", "starting_structure": "a calculated one from the Alexandria database"}, "values": {"band_gap_eV": 1.2, "gap_type": "indirect", "least_direct_gap_eV": 1.24, "sizes_of_the_largest_moments_within_atomic_spheres_μB": {"Co": 3.11, "Ag": 0.49, "F": 0.16}}, "ground_state": {"method": "r²SCAN+U", "program": "dft", "energy_above_hull_meV_per_atom": 36, "band_gap_eV": 0.21, "magnetic_order": "antiferromagnetic"}, "notes_on_the_results": {"notes": ["The remaining notes are on the crystal's structure and ground state.", "The crystal's relaxation began in space group C2/m with 12 atoms in the primitive cell, and didn't keep that symmetry."]}, "run_times": {"this_property": ["HSE06 single point with band energies, 2 runs (24 atoms, 3×3×3 k-mesh, spin-polarised): 3.4 min (bands at 10 k-points) and 3.7 min (bands at 7 k-points) on 16 vCPUs (Intel Xeon)."]}}